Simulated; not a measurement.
{"formula": "Sc11Pt4Au9", "space_group": "Cmmm", "property": "Mössbauer parameters", "of": {"nucleus": "197Au"}, "method": {"name": "r²SCAN", "program": "dft", "known_error": "Those of linear gold(I) were 11 to 38% too small, and those of square-planar gold(III) up to 1.9 mm/s off, most of all where the measured one is near zero."}, "notes": ["Spin–orbit coupling is left out, which can move the gradients at and beside Pt and Au. In our tests it moved some heavy elements' by next to nothing, and Bi's in Bi₂Se₃ by over half.", "Where the asymmetry is near 1, the signs and Vzz's axis say little.", "The line was fitted to shifts from −1.47 to +2.45 mm/s, so one outside that range may be further off."], "caution": "Some of these results are doubtful; see the notes after them.", "structure": {"cell": {"a": 13.512, "b": 20.245, "c": 3.31}, "sites": [["Sc", "2a", 0, 0, 0], ["Sc", "4g", 0.2753, 0, 0], ["Sc", "4i", 0, 0.1692, 0], ["Sc", "4i", 0, 0.3637, 0], ["Sc", "8p", 0.2413, 0.1716, 0], ["Pt", "8q", 0.1524, 0.4034, 0.5], ["Au", "2c", 0.5, 0, 0.5], ["Au", "8q", 0.11, 0.2595, 0.5], ["Au", "8q", 0.1267, 0.0787, 0.5]], "relaxed_in": "r²SCAN", "starting_structure": "a calculated one from the Alexandria database"}, "values": {"sites": {"Au1": {"isomer_shift_mm_per_s": null, "quadrupole_splitting_mm_per_s": 2.42, "Vzz_1e21_V_per_m2": 22.8, "asymmetry": 0.06, "Vzz_axis": "along c"}, "Au2": {"isomer_shift_mm_per_s": null, "quadrupole_splitting_mm_per_s": 1.13, "Vzz_1e21_V_per_m2": 10.4, "asymmetry": 0.39, "Vzz_axis": "along c"}, "Au3": {"isomer_shift_mm_per_s": null, "quadrupole_splitting_mm_per_s": -0.72, "Vzz_1e21_V_per_m2": -6.12, "asymmetry": 0.82, "Vzz_axis": "at 69° to its shortest bond (to Sc)"}}}, "ground_state": {"method": "r²SCAN", "program": "dft", "energy_above_hull_meV_per_atom": 33, "magnetic_order": "none"}, "notes_on_the_results": {"notes": ["The parameters are for atoms at rest. Velocities are for the γ ray of 77.3 keV. The splitting has the sign of eQVzz, for the ground level's tabulated quadrupole moment Q of +547 mb (Stone, IAEA, INDC(NDS)-0833, 2021). A site's number counts its element's sites in the structure's order.", "At Au1 the isomer shift comes out as +2.46 mm/s.", "At Au2 the isomer shift comes out as +5.19 mm/s.", "At Au2, a coarser mesh of k-points changes the quadrupole splitting by 0.06 mm/s.", "At Au3 the isomer shift comes out as +5.20 mm/s.", "At Au3, a coarser mesh of k-points changes the quadrupole splitting by 0.11 mm/s.", "By Löwdin's projections in the DFT code, Au1's d orbitals hold 9.71 electrons, and dxy + dx²−y² − (dxz + dyz)/2 − dz² is −0.07, with z along the axis of Vzz; Au2's d orbitals hold 9.61 electrons, and dxy + dx²−y² − (dxz + dyz)/2 − dz² is −0.01, with z along the axis of Vzz; Au3's d orbitals hold 9.61 electrons, and dxy + dx²−y² − (dxz + dyz)/2 − dz² is 0.00, with z along the axis of Vzz. These counts move charge from anions to cations, so they compare only between sites with like neighbours, and to about 0.03 electron. A positive imbalance makes Vzz more positive, but uneven p orbitals, which aren't counted, often outweigh it.", "The isomer shift is against a source in Pt, from the density at the nucleus by a straight line that is fitted to the measured shifts of 12 sites. It misses those by nearly a fifth of their range, so the shift isn't given as a value."]}, "run_times": {"this_property": ["r²SCAN single point with electric field gradients (24 atoms, 480 k-points): 38 s on 16 vCPUs (Intel Xeon).", "r²SCAN single point with electric field gradients on a coarser k-mesh as a check (24 atoms, 192 k-points): 3.9 min on 4 vCPUs (Intel Xeon).", "r²SCAN single point (24 atoms, 192 k-points): 86 s on 16 vCPUs (Intel Xeon).", "Together these used 49 vCPU-minutes."]}}